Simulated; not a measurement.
{"formula": "Mg12In3Ga", "space_group": "P4/mmm", "property": "optical response and colour of a metal", "method": {"name": "r²SCAN", "program": "dft", "known_error": "In our tests on 21 metals, its reflectance near 633 nm missed the measured one by 4 percentage points in the median, but by 19 to 28 in copper, TiN and AuAl₂, and in an earlier test by 38 in VN."}, "notes": ["The spectrum is that of independent particles, without local fields or spin–orbit coupling. The free electrons' damping isn't calculated, but taken as 0.1 eV. The transitions between bands are smeared by 0.1 eV, and their lifetimes, which would smooth peaks and dips, are left out.", "A reflectance is a flat surface's at normal incidence, and the colour is that of its mirror reflection in daylight. They and ε are means over polarisations. The film is free-standing and has that mean ε, and the sunlight is AM1.5G. The sphere is far smaller than the wavelength, and a value for a range is a mean over photon energy. The dip is the lowest clear local minimum from 390 to 750 nm, and its place is only rough.", "The lowest plasmon is taken as the first energy at which ε₁ rises through zero with an ε₂ under 2, or under 5 if that zero is sharp. The strongest peak of energy loss can lie far higher. Over 8 eV ε₁ often grazes zero, so the plasmon can be many eV wide, and another zero could have counted. Its energy hasn't been tested against measurement."], "structure": {"cell": {"a": 4.431, "c": 17.679}, "sites": [["Mg", "1a", 0, 0, 0], ["Mg", "1b", 0, 0, 0.5], ["Mg", "2g", 0, 0, 0.2542], ["Mg", "4i", 0, 0.5, 0.127], ["Mg", "4i", 0, 0.5, 0.3815], ["In", "1c", 0.5, 0.5, 0], ["In", "2h", 0.5, 0.5, 0.2537], ["Ga", "1d", 0.5, 0.5, 0.5]], "relaxed_in": "r²SCAN", "starting_structure": "a calculated one from the Alexandria database"}, "values": {"unscreened_plasma_energy_of_free_electrons_eV": 7.45, "least_unscreened_plasma_energy_over_polarisations_eV": 7.33, "polarisation_of_plasmon_and_onset": "none, as they are those of the mean ε", "lowest_plasmon_eV": 11.57, "interband_onset_eV": null, "reflectance_percent": {"450 nm": 82, "550 nm": 80, "633 nm": 84, "650 nm": 84}, "permittivity_at_633_nm": {"ε1": -28, "ε2": 17}, "dip_in_reflectance": {"wavelength_nm": 520, "reflectance_percent": 79}, "interband_ε2": {"0.5 eV": 57, "0.75 eV": 27, "1 eV": 44, "1.25 eV": 63, "1.5 eV": 33, "2 eV": 15, "3 eV": 6.6, "5 eV": 1.1}, "plasmonic_quality_−ε1/ε2_at_633_nm": 1.7, "colour_CIELAB": {"L*": 92, "a*": 2, "b*": 0, "C*": 2}, "sunlight_absorbed_by_an_opaque_piece_percent": 17, "daylight_through_a_10_nm_film_percent": 19, "width_of_hyperbolic_range_eV": 0.0, "absorption_of_a_small_sphere_in_water_um2_per_um3": {"400 to 700 nm": 7.5, "700 to 1350 nm": 1.8}, "mean_interband_ε2_from_800_to_2500_nm": 43}, "ground_state": {"method": "r²SCAN", "program": "dft", "energy_above_hull_meV_per_atom": 12, "magnetic_order": "none"}, "notes_on_the_results": {"notes": ["The free electrons' plasma energy is 7.45 eV (7.5 across c and 7.3 along c). With the transitions between bands, the lowest plasmon lies at 11.57 eV, where the mean ε₁ rises through zero and ε₂, with the free electrons' part, is 0.08.", "Up to 8 eV, the mean ε₂ of the transitions between bands has a local peak of 65 at 1.2 eV. It is already over 1 at 0.3 eV, the lowest energy that is looked at, so no onset is given. A clear window, in which it stays under 1 just above the plasmon, is looked for only where the plasmon lies under 5 eV.", "The absorption of a small sphere of it in water has no strong, clear peak between 0.5 and 5 eV, but rises to 148 μm² per μm³ by 5 eV. The sphere's plasmon needs ε₁ near −3.5 and a small ε₂."]}, "run_times": {"this_property": ["r²SCAN single point with independent-particle optics (16 atoms, 196 k-points, 98-point k-mesh for the optics, 188 bands, k·p interpolation between the k-points): 3.1 min on 4 vCPUs (AMD EPYC)."]}}